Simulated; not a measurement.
{"formula": "K2PbZr3O8", "space_group": "R3m", "property": "electric field gradients and quadrupole couplings", "method": {"name": "r²SCAN", "program": "dft", "known_error": "In our tests on 74 crystals, 83 quadrupole couplings of various elements lay typically 10% from the measured ones, and within 25% four times in five, though small ones can be far off."}, "notes": ["The gradients are for atoms at rest. Vzz is the tensor's principal value of largest size. A coupling is the size of eQVzz/h, for the isotope's tabulated quadrupole moment Q (Stone, IAEA, INDC(NDS)-0833, 2021). A site's number counts its element's sites in the structure's order.", "Spin–orbit coupling is left out, which can move the gradients at and beside Pb. In our tests it moved some heavy elements' by next to nothing, and Bi's in Bi₂Se₃ by over half.", "We haven't compared a gradient at Pb with measurement, so the known error doesn't cover it.", "The remaining notes are on the crystal's structure and ground state.", "The gap in r²SCAN is typically 20 to 30% too narrow, by our tests.", "With spin–orbit coupling a gap in r²SCAN is usually too narrow, so it needn't be nearer the real one than the gap without."], "caution": "Some of these results are doubtful; see the notes after them.", "values": {"sites": {"K1": {"Vzz_1e21_V_per_m2": -5.2, "asymmetry": 0.0, "Vzz_axis": "along c", "isotope": "39K", "quadrupole_coupling_size_MHz": 7.58, "highest_NQR_line_MHz": 3.79}, "K2": {"Vzz_1e21_V_per_m2": -2.74, "asymmetry": 0.0, "Vzz_axis": "along c (towards a neighbouring O)", "isotope": "39K", "quadrupole_coupling_size_MHz": 4.0, "highest_NQR_line_MHz": 2.0}, "Pb": {"Vzz_1e21_V_per_m2": -14.1, "asymmetry": 0.0}, "Zr": {"Vzz_1e21_V_per_m2": 11.3, "asymmetry": 0.45, "isotope": "91Zr", "quadrupole_coupling_size_MHz": 48.0, "highest_NQR_line_MHz": 13.9}, "O1": {"Vzz_1e21_V_per_m2": -1.64, "asymmetry": 0.0, "isotope": "17O", "quadrupole_coupling_size_MHz": 1.02, "highest_NQR_line_MHz": 0.305}, "O2": {"Vzz_1e21_V_per_m2": -0.55, "asymmetry": 0.0, "isotope": "17O", "quadrupole_coupling_size_MHz": 0.338, "highest_NQR_line_MHz": 0.101}, "O3": {"Vzz_1e21_V_per_m2": -1.83, "asymmetry": 0.88, "isotope": "17O", "quadrupole_coupling_size_MHz": 1.14, "highest_NQR_line_MHz": 0.306}, "O4": {"Vzz_1e21_V_per_m2": 3.55, "asymmetry": 0.59, "isotope": "17O", "quadrupole_coupling_size_MHz": 2.2, "highest_NQR_line_MHz": 0.623}}}, "structure": {"cell": {"a": 6.504, "c": 19.363}, "sites": [["K", "3a", 0, 0, 0], ["K", "3a", 0, 0, 0.3682], ["Pb", "3a", 0, 0, 0.6096], ["Zr", "9b", 0.1693, 0.8307, 0.8309], ["O", "3a", 0, 0, 0.2239], ["O", "3a", 0, 0, 0.7814], ["O", "9b", 0.147, 0.853, 0.1111], ["O", "9b", 0.1775, 0.8225, 0.5573]], "relaxed_in": "r²SCAN", "starting_structure": "a calculated one from the Alexandria database"}, "ground_state": {"method": "r²SCAN", "program": "dft", "energy_above_hull_meV_per_atom": 69, "magnetic_order": "none"}, "notes_on_the_results": {"notes": ["Where the asymmetry is near 1, Vzz's sign and axis say little."]}, "run_times": {"this_property": ["r²SCAN single point with electric field gradients (14 atoms, 196 k-points): 24 s on 4 vCPUs (Intel Xeon)."]}}